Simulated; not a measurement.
{"formula": "NiPd2Cu", "space_group": "P4/mmm", "property": "magnetocrystalline anisotropy and orbital moments", "method": {"name": "r²SCAN with spin–orbit coupling, in the projected form, by second variation, summed by tetrahedra", "program": "dft", "known_error": "On 20 ferromagnetic metals in our tests, given their measured structures and orders, it had the measured easy direction for 16 and the anisotropy constant within a factor of two for 10, but another order can reverse its sign. r²SCAN has no unique form for spins that can tilt. On 60 random magnets with small cells, in the DFT code but with smearing, older PAW data and coarser k-meshes, the spin–orbit part in its multicollinear form, which we trust less, differed from the projected form's by a median of 21%, and had the other sign for 6. In the projected form, second variation came within 10% of self-consistent runs for 56 of the 58 of those that had both."}, "notes": ["The anisotropy is for 0 K, and includes the dipolar energy. We haven't tested the orbital moments against measurements.", "The remaining notes are on the crystal's structure and ground state.", "r²SCAN can give a metal moments that are too large, or that the real one lacks, and can choose the wrong order."], "caution": "The crystal's structure or ground state is in some doubt; see the notes after the results.", "structure": {"cell": {"a": 2.75, "c": 6.934}, "sites": [["Ni", "1a", 0, 0, 0], ["Pd", "2h", 0.5, 0.5, 0.246], ["Cu", "1b", 0, 0, 0.5]], "relaxed_in": "r²SCAN", "starting_structure": "a calculated one from the Alexandria database"}, "values": {"anisotropy_constant_MJ_per_m3": -1.09, "anisotropy_energy_meV_per_magnetic_atom": -0.36, "easy_plane_at_right_angles_to": "c", "direction_is_clear_of_the_k_point_error": true, "field_that_turns_it_out_of_the_plane_T": 8.8, "spin_magnetisation_T": 0.31, "orbital_moments_μB": {"spins along c": {"Ni": 0.079, "Pd": 0.023}, "spins along a": {"Ni": 0.088, "Pd": 0.024}}}, "ground_state": {"method": "r²SCAN", "program": "dft", "energy_above_hull_meV_per_atom": 31, "magnetic_order": "ferromagnetic", "kind_of_order_is_decided_in_this_method": false}, "notes_on_the_results": {"notes": ["Spin–orbit coupling is added to the collinear state by second variation. In r²SCAN the spin moments within atomic spheres are Ni 1.04, Pd 0.22 μB.", "The spins lie in the plane at right angles to c. Along c they cost 0.356 meV per magnetic atom more, so K = −1.09 MJ/m³, to within about 0.14 from the k-points and how they are summed.", "In meV per magnetic atom, the energy along a less that along c is made of −0.256 from spin–orbit coupling in second variation with smearing, −0.091 from removing the smearing and −0.008 from the dipolar fields between the atoms (without a sample's shape). Half the change in each element's spin–orbit energy is Ni −0.010, Pd −0.313, Cu +0.062. That splits what two elements cause together equally between them, and would add up to the first part if second order were exact.", "Orbital moments are means over a site's atoms, projected on orthogonalised (Löwdin) atomic orbitals, in second variation, and positive where parallel to the atom's spin.", "As a magnet it has no easy axis, and so no magnetic hardness.", "The dipolar part is summed over the spin density of the run without spin–orbit coupling. It leaves out each atom's field on itself, taking an atom to be all the points that lie nearest to it.", "In its projected form, r²SCAN sees the spin density only along the direction that is being tested, so a tilt of the spins away from that direction has no exchange field.", "By the DFT code's own check, the state without spin–orbit coupling may be unstable. No lower one was sought, and it could have another anisotropy.", "The finest k-mesh has 27,000 points. The directions' energies are summed on it by tetrahedra, which have no smearing but converge more slowly with the k-mesh. The density, the spin and orbital moments and the elements' shares have a Gaussian smearing of 0.1 eV. The PAW data and the cutoff, of 528 eV, are the defaults of the DFT code.", "The remaining notes are on the crystal's structure and ground state.", "The crystal's relaxation moved far from the starting structure.", "The magnetic order is undecided, since the lowest states are too close to rank with confidence."]}, "run_times": {"this_property": ["r²SCAN single point (4 atoms, 1,000 k-points, spin-polarised): 14 s on 4 vCPUs (Intel Xeon).", "NumPy and SciPy, dipolar sum over the spin density: 1 s on 4 vCPUs (Intel Xeon).", "r²SCAN single point with force-theorem magnetic anisotropy, continued from the converged state, 2 runs (4 atoms, 1,000 k-points, spin-polarised): 93 s (8,000-point k-mesh for the non-self-consistent bands) and 3.5 min (27,000-point k-mesh for the non-self-consistent bands) on 4 vCPUs (Intel Xeon).", "Together these used 21 vCPU-minutes."]}}